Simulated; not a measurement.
{"formula": "RbNa2Sn2Cl7", "space_group": "Imm2", "property": "orbital make-up of the electronic states", "method": {"name": "r²SCAN+rVV10, with Löwdin's projections of the states", "program": "our DFT code", "known_error": "In our tests on 61 crystals, our DFT code and VASP agreed within 0.05 eV on a centre and 1 point on a share nine times in ten, but another choice of orbitals often changes a share by 10 to 60% of itself, and typically moves a centre by 0.1 eV, or by 0.3 for an early metal's d and 0.7 for a metal's p."}, "notes": ["Our DFT code projects the states on free atoms' orbitals, made orthogonal by Löwdin's method, and our own script averages over energy, so counts and shares are approximate.", "A shell's centre is the mean energy of the middle 80% of its filled states, over all its element's atoms, and its marks are the means around their 10% and 90% points. Its count includes its share of the bonds, so a formally empty shell has one too.", "Energies are from the valence-band top, and states are counted down to −17 eV. A shell may have gaps between its marks, so its centre is a mean and needn't be a level. Weight in a distant band can pull a mark far out, and the centre too.", "The shares of the highest filled and the lowest empty state are means over any states that are degenerate with them. Those within 0.3 eV can differ, since a flatter band nearby can outweigh that state.", "The rest of the states lies in shells that aren't named, such as most elements' outer s, or in no orbital, as between the atoms. Most metals' empty p shells aren't projected on, so their neighbours' counts and shares take in part of that weight.", "These states are calculated without spin–orbit coupling, which would split Rb 4p and Sn 5p.", "The remaining notes are on the crystal's structure and ground state.", "The gap of a halide in r²SCAN+rVV10 is typically 25 to 35% too narrow, by our tests.", "With spin–orbit coupling a gap in r²SCAN+rVV10 is usually too narrow, so it needn't be nearer the real one than the gap without."], "caution": "The crystal's structure or ground state is in some doubt; see the notes after the results.", "values": {"filled_shells": {"Rb 4p": {"electrons_per_atom": 6.0, "centre_eV": -10.99, "lower_mark_eV": -11.0, "upper_mark_eV": -11.0}, "Sn 5s": {"electrons_per_atom": 1.9, "centre_eV": -5.26, "lower_mark_eV": -9.3, "upper_mark_eV": -0.8}, "Sn 5p": {"electrons_per_atom": 1.5, "centre_eV": null, "lower_mark_eV": null, "upper_mark_eV": -1.9}, "Cl 3p": {"electrons_per_atom": 5.6, "centre_eV": -3.34, "lower_mark_eV": -4.9, "upper_mark_eV": -2.4}}, "shares_within_0.3_eV_of_the_valence_band_top_percent": {"Cl 3p": 46, "Sn 5s": 34, "Sn 5p": 17, "the rest": 2}, "shares_within_0.3_eV_of_the_conduction_band_bottom_percent": {"Sn 5p": 81, "Cl 3p": 5, "the rest": 13}, "shares_of_the_highest_filled_state_percent": {"Cl 3p": 46, "Sn 5s": 34, "Sn 5p": 18, "the rest": 2}, "shares_of_the_lowest_empty_state_percent": {"Sn 5p": 84, "Cl 3p": 3, "the rest": 13}}, "structure": {"cell": {"a": 5.533, "b": 21.523, "c": 5.666}, "sites": [["Rb", "2a", 0, 0, 0], ["Na", "4d", 0, 0.2521, 0.4572], ["Sn", "4d", 0, 0.3763, 1], ["Cl", "2b", 0, 0.5, 1.0499], ["Cl", "4d", 0, 0.117, 0.4696], ["Cl", "4d", 0, 0.2419, 0.9489], ["Cl", "4d", 0, 0.388, 0.5508]], "relaxed_in": "r²SCAN+rVV10", "starting_structure": "a calculated one from the Alexandria database"}, "ground_state": {"method": "r²SCAN+rVV10", "program": "our DFT code", "energy_above_hull_meV_per_atom": 59, "magnetic_order": "none"}, "notes_on_the_results": {"notes": ["Part of Sn 5p lies far down, among the s bands, which pull its lower mark down to −15.7 eV, and can pull its centre too, which comes out at −5.94 eV, so neither is given as a value.", "The highest energy at which Rb 4p holds most of the states is −10.95 eV, and the next band begins 2.65 eV above that.", "The remaining notes are on the crystal's structure and ground state.", "The crystal's relaxation moved far from the starting structure."]}, "run_times": {"this_property": ["Our DFT code, r²SCAN+rVV10 single point with density of states (12 atoms, 5×5×5 k-mesh, 11×11×11 k-mesh for the density of states): 92 s on 16 vCPUs (Intel Xeon)."]}}